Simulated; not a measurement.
{"formula": "La2Zn3", "space_group": "Fdd2", "property": "plasma frequency and Fermi velocity", "method": {"name": "r²SCAN", "program": "The DFT code and BoltzTraP2 26.3.1", "known_error": "In our tests on 28 metals, its plasma frequencies missed the measured ones by 13% in the median and were mostly too high, most of all in the magnets Fe and FeSn, at 1.7 and 2.6 times the measured."}, "notes": ["BoltzTraP2 interpolated the bands from 387 irreducible k-points. The sums over the Fermi surface are at 300 K, without spin–orbit coupling. The plasma frequency is Drude's, unscreened. All electrons are taken to have one mean free path λ, which isn't calculated. Correlations that make electrons heavier are left out."], "caution": "The crystal's structure or ground state is in some doubt; see the notes after the results.", "values": {"plasma_frequency_eV": 2.39, "rms_fermi_velocity_1e5_m_per_s": 2.3, "resistivity_times_mean_free_path_1e-16_ohm_m2": 20.9, "lowest_plasma_frequency_eV": 2.13, "highest_plasma_frequency_eV": 2.65, "resistivity_times_mean_free_path_along_best_axis_1e-16_ohm_m2": 17.4, "resistivity_times_mean_free_path_along_worst_axis_1e-16_ohm_m2": 25.7}, "structure": {"cell": {"a": 9.843, "b": 16.199, "c": 5.961}, "sites": [["La", "16b", 0.0848, 0.2032, 0], ["Zn", "8a", 0, 0, 0.2334], ["Zn", "16b", 0.0827, 0.1251, 0.4923]], "relaxed_in": "r²SCAN", "starting_structure": "a guess, made by putting other elements into a known structure and scaling its cell"}, "ground_state": {"method": "r²SCAN", "program": "dft", "energy_above_hull_meV_per_atom": 67, "magnetic_order": "none"}, "notes_on_the_results": {"notes": ["The plasma frequency is 2.65 eV along a, 2.37 along c and 2.13 along b, with a root mean square of 2.39. On their own k-mesh, these sums have 0.99 states per eV and atom at the Fermi level.", "The resistivity times λ is 17.4 × 10⁻¹⁶ Ω m² along a, 21.2 along c and 25.7 along b, with a harmonic mean of 20.9.", "The remaining notes are on the crystal's structure and ground state.", "The crystal's relaxation moved far from the starting structure.", "Another structure of this formula, one from Alexandria in space group Cmcm, lies 33 meV per atom below the crystal."]}, "run_times": {"this_property": ["r²SCAN single point with band energies, 5 runs (10 atoms, 245 k-points): from 8 s (bands at 66 k-points) to 27 s (bands at 320 k-points) on 16 vCPUs (AMD EPYC), summing to 98 s.", "BoltzTraP2, band interpolation and Boltzmann transport, 3 runs (10 atoms): from 3 s (6 bands, 66 irreducible k-points) to 4 s (7 bands, 387 irreducible k-points) on 4 vCPUs (Intel Xeon), summing to 11 s.", "Together these used 27 vCPU-minutes."]}}